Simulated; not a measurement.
{"formula": "MoZn", "space_group": "P2_1/m", "property": "Bader charges", "method": {"name": "r²SCAN, with Bader's analysis of the density", "program": "our DFT code", "known_error": "In our tests on over 100 crystals, our DFT code's and VASP's mean charges of an element differed by 0.01 e in the median, and by about 0.3 e at most, in perchlorates, where our DFT code's match a calculation with all the electrons."}, "notes": ["A Bader charge is not an oxidation state: in a salt it's usually smaller, and in an alloy it also counts how the atoms share the space.", "Our own script averages the atoms' charges, and gives any maximum of the density on a bond between two like atoms of a non-metal or metalloid to those atoms.", "Electrons between the atoms, as in an electride, count as an atom's unless the density has a maximum there."], "values": {"mean_charges_e": {"Mo": 0.14, "Zn": -0.14}, "mean_basin_volumes_Å3": {"Mo": 16.1, "Zn": 13.3}}, "structure": {"cell": {"a": 2.711, "b": 4.327, "c": 5.056, "beta": 96.9}, "sites": [["Mo", "2e", 0.0935, 0.25, 0.3731], ["Zn", "2e", 0.4991, 0.25, 0.8749]], "relaxed_in": "r²SCAN", "starting_structure": "a calculated one from the Alexandria database"}, "ground_state": {"method": "r²SCAN", "program": "our DFT code", "energy_above_hull_meV_per_atom": 98, "magnetic_order": "none"}, "run_times": {"this_property": ["Our DFT code, r²SCAN single point with Bader charges (4 atoms, 3,600 k-points): 20 s on 16 vCPUs (Intel Xeon)."]}}